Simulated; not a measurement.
{"material": "amorphous PrYO₃ on Ge", "family": "amorphous insulators on silicon, germanium and other cubic channels", "design": {"channel": "Ge", "host": "Y", "guest": "Pr", "share": 0.5, "nitrogen": 0}, "what": "one cell of amorphous PrYO₃", "formula": "Pr19Y19O57", "method": "Quenched from the melt with the learned potential PET-MAD, which also gave the vibrations, and relaxed with its cell in r²SCAN (our DFT code). The gap with vibrations is from one snapshot, so its difference from the gap at rest is noisy. A gap is at Γ. It passes over one filled level for every 20 anions, and up to as many empty ones that are spread over fewer than ten atoms. The optical permittivity is from r²SCAN in VASP.", "check_against_measurements": {"summary": "This method failed its check, against internal photoemission from one group on 12 channels and photoemission from seven groups on silicon. Between channels, a change in the insulator's conduction edge over the channel's valence edge was 0.68 eV off (root mean square), where 0.5 was allowed and predicting no change gives 0.70. A change of insulator was 0.69 eV off for electrons, against 0.64, and 0.87 for holes, against 0.92. Without silica, both were about twice as far off as predicting no change. Against internal photoemission, the conduction edges of insulators other than silica lay 0.5 eV too low on silicon, on average, and 0.5 eV too high on germanium. Barriers for holes were 0.7 eV too high on average, and Al₂O₃'s and HfO₂'s on silicon 0.9 to 2.3 eV too high. Nine of the alloy channels weren't compared, SiGe among them. The channel's gap, which the barrier for electrons subtracts, is unchecked, as are the density, the permittivity and the bonds.", "properties": {}}, "known_limit": "Where our DFT code holds a lanthanide's 4f shell in the core, it uses pslibrary's PAW files with an added f projector. That projector was set by agreement with VASP, so a repeat in VASP isn't wholly independent.", "caveats": ["The learned potential treated Pr as La. DFT has Pr with its 4f shell in the core, so the edges leave out any 4f levels.", "By our own rule, a cell is partly crystallised if its cations' strongest Bragg peak is over half a perfect crystal's. Glassy ones have 0.15 to 0.4 of it, and some lie between.", "The hybrid's gaps of these glasses can miss those of real films by about 2 eV either way. Silica's is 9.9 eV against a measured 8.9 (Afanas'ev and Stesmans, 2000)."], "quench_ps": 13.8, "partly_crystallised": true, "density_g_cm3": 5.72, "optical_permittivity_zz": 4.072, "gap_ev": {"r2scan": 3.732, "hse06": 4.68, "dielectric_dependent_pbe0": 5.375, "dielectric_dependent_pbe0_with_vibrations": 5.213}, "cations": {"Pr": {"anions_around": 6.316, "median_bond_angstrom": 2.444}, "Y": {"anions_around": 6.0, "median_bond_angstrom": 2.272}}, "largest_force_left_ev_angstrom": 0.031, "structure_from_learned_potential": {"lattice_angstrom": [[11.582, 0.0, 0.0], [0.0, 11.582, 0.0], [0.0, 0.0, 11.582]], "sites_fractional": [["O", 0.548, 0.1977, 0.635], ["Y", 0.2669, 0.9581, 0.9145], ["Y", 0.251, 0.8645, 0.6327], ["O", 0.0223, 0.4268, 0.4346], ["Pr", 0.115, 0.3474, 0.8029], ["Pr", 0.414, 0.446, 0.8768], ["O", 0.3888, 0.9185, 0.2868], ["O", 0.8527, 0.6308, 0.6986], ["O", 0.8367, 0.283, 0.0283], ["O", 0.1804, 0.9212, 0.4576], ["Pr", 0.0185, 0.8452, 0.0707], ["O", 0.6318, 0.3684, 0.8601], ["Y", 0.7204, 0.1894, 0.5462], ["O", 0.9853, 0.0559, 0.3341], ["Y", 0.9615, 0.4568, 0.0325], ["Pr", 0.2479, 0.6473, 0.0485], ["Pr", 0.7811, 0.8247, 0.6922], ["O", 0.3419, 0.3616, 0.6874], ["Pr", 0.2236, 0.4593, 0.52], ["O", 0.2092, 0.5167, 0.8909], ["Y", 0.5042, 0.7482, 0.8899], ["Pr", 0.4819, 0.5472, 0.3151], ["O", 0.9122, 0.7337, 0.289], ["O", 0.6186, 0.7264, 0.2845], ["O", 0.9734, 0.6506, 0.0142], ["O", 0.1939, 0.0202, 0.7413], ["O", 0.4017, 0.0981, 0.8713], ["O", 0.4295, 0.6037, 0.9843], ["Y", 0.7992, 0.2393, 0.8318], ["O", 0.8365, 0.2403, 0.3995], ["Pr", 0.2294, 0.0456, 0.272], ["O", 0.1296, 0.2435, 0.5687], ["O", 0.4423, 0.5373, 0.5207], ["O", 0.8676, 0.8739, 0.5179], ["O", 0.0913, 0.5038, 0.6641], ["O", 0.415, 0.9859, 0.6377], ["O", 0.4432, 0.3424, 0.0399], ["O", 0.658, 0.1218, 0.9135], ["Y", 0.253, 0.3416, 0.1586], ["Y", 0.7448, 0.5163, 0.8155], ["Pr", 0.7632, 0.6492, 0.1395], ["Pr", 0.4922, 0.9526, 0.4591], ["O", 0.155, 0.0199, 0.0539], ["O", 0.1743, 0.6196, 0.4146], ["O", 0.8806, 0.9972, 0.1031], ["Y", 0.9131, 0.4741, 0.5941], ["O", 0.8864, 0.4782, 0.2077], ["Pr", 0.5473, 0.3973, 0.6254], ["Y", 0.0291, 0.566, 0.3019], ["O", 0.1315, 0.8362, 0.2345], ["O", 0.3659, 0.1265, 0.4353], ["O", 0.3733, 0.7849, 0.5018], ["O", 0.0742, 0.8147, 0.682], ["O", 0.6225, 0.8828, 0.8049], ["O", 0.3607, 0.1735, 0.1913], ["Y", 0.7588, 0.4, 0.3312], ["Pr", 0.756, 0.7255, 0.4256], ["O", 0.6346, 0.2395, 0.2012], ["O", 0.9818, 0.1684, 0.8472], ["O", 0.161, 0.796, 0.9356], ["Pr", 0.4899, 0.1341, 0.0479], ["O", 0.3739, 0.6818, 0.2167], ["O", 0.4092, 0.8708, 0.0046], ["O", 0.9286, 0.4247, 0.8326], ["Y", 0.5056, 0.8299, 0.1651], ["Pr", 0.9954, 0.0079, 0.7254], ["Y", 0.2684, 0.7689, 0.3487], ["O", 0.6166, 0.9909, 0.1453], ["Y", 0.4826, 0.2362, 0.3353], ["O", 0.6417, 0.4904, 0.2069], ["O", 0.8981, 0.8842, 0.8561], ["O", 0.1251, 0.233, 0.2434], ["Y", 0.5496, 0.0561, 0.7618], ["O", 0.365, 0.7621, 0.7545], ["Pr", 0.7348, 0.9444, 0.9749], ["O", 0.359, 0.3888, 0.3164], ["Y", 0.6576, 0.3683, 0.0563], ["O", 0.6224, 0.7977, 0.5588], ["O", 0.5714, 0.5918, 0.7617], ["O", 0.633, 0.089, 0.408], ["O", 0.6438, 0.7675, 0.0286], ["Y", 0.4798, 0.6927, 0.6205], ["Pr", 0.3103, 0.1614, 0.6273], ["Y", 0.0276, 0.2339, 0.4055], ["Pr", 0.0086, 0.1612, 0.0583], ["O", 0.602, 0.3502, 0.4391], ["Pr", 0.0545, 0.6657, 0.8035], ["O", 0.113, 0.3218, 0.005], ["O", 0.7703, 0.3553, 0.6576], ["O", 0.7853, 0.0889, 0.6924], ["O", 0.1433, 0.5081, 0.1631], ["Pr", 0.7622, 0.0893, 0.2546], ["O", 0.7641, 0.5187, 0.9964], ["Y", 0.0085, 0.885, 0.3911], ["O", 0.7976, 0.5356, 0.4549]]}, "structure_after_r2scan": {"lattice_angstrom": [[11.049, -0.014, -0.091], [-0.014, 11.871, 0.034], [-0.091, 0.034, 11.684]], "sites_fractional": [["O", 0.5407, 0.198, 0.638], ["Y", 0.2713, 0.9539, 0.9031], ["Y", 0.2404, 0.8673, 0.6286], ["O", 0.0292, 0.4207, 0.4336], ["Pr", 0.1198, 0.3496, 0.7975], ["Pr", 0.4159, 0.4548, 0.8806], ["O", 0.3886, 0.9162, 0.2905], ["O", 0.8513, 0.6302, 0.697], ["O", 0.8406, 0.2877, 0.0212], ["O", 0.1709, 0.9131, 0.4534], ["Pr", 0.0206, 0.8518, 0.0556], ["O", 0.6316, 0.3717, 0.8597], ["Y", 0.7166, 0.1923, 0.5427], ["O", 0.9858, 0.0596, 0.3416], ["Y", 0.9707, 0.458, 0.0324], ["Pr", 0.2408, 0.6432, 0.0516], ["Pr", 0.7978, 0.8206, 0.694], ["O", 0.3407, 0.364, 0.6967], ["Pr", 0.2298, 0.4546, 0.5206], ["O", 0.2064, 0.5199, 0.8907], ["Y", 0.5068, 0.7507, 0.8925], ["Pr", 0.4674, 0.5481, 0.317], ["O", 0.9075, 0.7202, 0.2934], ["O", 0.6172, 0.7264, 0.2889], ["O", 0.9855, 0.6504, 0.0101], ["O", 0.1941, 0.0217, 0.7323], ["O", 0.4028, 0.097, 0.8611], ["O", 0.4334, 0.6103, 0.9882], ["Y", 0.7934, 0.2456, 0.8322], ["O", 0.841, 0.2406, 0.4025], ["Pr", 0.2224, 0.0414, 0.2698], ["O", 0.1261, 0.2504, 0.5816], ["O", 0.4442, 0.5374, 0.5209], ["O", 0.8575, 0.8705, 0.5099], ["O", 0.0978, 0.5103, 0.6612], ["O", 0.4178, 0.9823, 0.6372], ["O", 0.4458, 0.3388, 0.0389], ["O", 0.6607, 0.1223, 0.9139], ["Y", 0.2551, 0.3351, 0.1552], ["Y", 0.7468, 0.5196, 0.8213], ["Pr", 0.7599, 0.6437, 0.1489], ["Pr", 0.4929, 0.9468, 0.4627], ["O", 0.1584, 0.0167, 0.0408], ["O", 0.1872, 0.6109, 0.405], ["O", 0.886, 0.0029, 0.1084], ["Y", 0.914, 0.4712, 0.5946], ["O", 0.8839, 0.4707, 0.2045], ["Pr", 0.5486, 0.3959, 0.63], ["Y", 0.0286, 0.5569, 0.3041], ["O", 0.1251, 0.8451, 0.2296], ["O", 0.3499, 0.1239, 0.4357], ["O", 0.3677, 0.7831, 0.5039], ["O", 0.0555, 0.8195, 0.6857], ["O", 0.6321, 0.8782, 0.8062], ["O", 0.3612, 0.1699, 0.1912], ["Y", 0.7549, 0.3934, 0.3304], ["Pr", 0.7523, 0.7142, 0.435], ["O", 0.6466, 0.2495, 0.2088], ["O", 0.9858, 0.1796, 0.841], ["O", 0.1711, 0.7924, 0.9333], ["Pr", 0.4869, 0.1343, 0.0399], ["O", 0.3687, 0.6872, 0.2137], ["O", 0.4254, 0.8841, 0.9986], ["O", 0.9317, 0.4332, 0.8308], ["Y", 0.5067, 0.834, 0.1667], ["Pr", 0.9878, 0.0216, 0.7271], ["Y", 0.263, 0.771, 0.3476], ["O", 0.6139, 0.9988, 0.1476], ["Y", 0.4783, 0.2286, 0.3381], ["O", 0.6312, 0.4918, 0.2119], ["O", 0.9034, 0.9043, 0.866], ["O", 0.1162, 0.227, 0.2324], ["Y", 0.5616, 0.0509, 0.7574], ["O", 0.3585, 0.7669, 0.7552], ["Pr", 0.7317, 0.9477, 0.9803], ["O", 0.3534, 0.3825, 0.3213], ["Y", 0.6585, 0.3722, 0.0608], ["O", 0.6221, 0.7937, 0.5672], ["O", 0.5611, 0.5845, 0.7654], ["O", 0.6294, 0.0882, 0.4083], ["O", 0.6526, 0.7716, 0.0357], ["Y", 0.4739, 0.6906, 0.6242], ["Pr", 0.316, 0.1595, 0.6333], ["Y", 0.0368, 0.2328, 0.407], ["Pr", 0.0134, 0.1636, 0.0472], ["O", 0.6018, 0.3398, 0.4462], ["Pr", 0.0637, 0.6593, 0.8027], ["O", 0.1275, 0.3215, 0.9995], ["O", 0.7696, 0.3535, 0.6573], ["O", 0.7771, 0.0916, 0.6922], ["O", 0.142, 0.5007, 0.1602], ["Pr", 0.7672, 0.0945, 0.257], ["O", 0.7629, 0.5208, 0.999], ["Y", 0.9951, 0.8857, 0.3806], ["O", 0.7995, 0.5286, 0.4526]]}, "run_times": ["r²SCAN and HSE06 on the channel's crystal in our DFT code (8 atoms): 44 s on 16 vCPUs (Intel Xeon).", "melt, quench and vibrations of the glass with PET-MAD, 6 runs (95 atoms): 1,879 to 1,915 s each on 4 vCPUs (AMD EPYC).", "r²SCAN relaxation of the glass in our DFT code, 6 runs (95 atoms): 164 to 748 s each on 16 vCPUs (AMD EPYC, Intel Xeon).", "levels of the glass in our DFT code, once with HSE06 and twice with dielectric-dependent PBE0, 6 runs (95 atoms): 259 to 414 s each on 16 vCPUs (AMD EPYC).", "melt and quench of the insulator on the channel with PET-MAD, 10 runs (219 atoms): 438 to 1,446 s each on 16 vCPUs (AMD EPYC, Intel Xeon).", "r²SCAN relaxation of the stack in our DFT code, 10 runs (219 atoms): 310 to 546 s each on 16 vCPUs (AMD EPYC, Intel Xeon)."]}